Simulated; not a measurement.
{"film": "amorphous In–Zn oxide (In:Zn = 1:3)", "defect": "an oxygen vacancy", "method": "Plane-wave PAW DFT in VASP 6.6.1, with the potentials In_d, Ga_d_GW, Zn, O and H, at 450 eV, in a periodic amorphous cell of about 72 metal atoms, made self-consistent at the one k-point (¼, ¼, ¼). Each run begins with a rough one in PBEsol, which in a charged cell gives a BRMIX warning, as it starts from neutral atoms. Every run is a single point at a structure that r²SCAN relaxed in our DFT code, in a cell that a learned potential had quenched. A defect's structure is a minimum from a search about one site. It needn't be the lowest there, nor its charge the stable one. The cell has one defect for about 100 O, and a uniform background cancels any charge. Its O are matched to the perfect film's by the least movement, which also names any vacant site, and a distance from the defect is from the nearest of that site and its H. r²SCAN and LAK are meta-GGAs, and HSE06 is a screened hybrid. A shift is a core electron's binding energy, as XPS sees it, less its element's mean in the perfect cell. An initial-state shift has no hole, and is that of the depth of r²SCAN's 1s level, for the metals too. A shift with the hole comes from the cost in total energy of taking an electron from one atom's O 1s, In 3d, Ga 2p or Zn 2p shell and out of the cell, while the valence electrons relax, without spin, and the atoms and the other core electrons are held. That cost less the 1s level's depth is set against its mean over eight O, or two atoms of that metal, drawn at random from the perfect cell, and the difference is added to the initial-state shift. A defect's cell is aligned with the perfect one on the levels of the half of the atoms that lie furthest from the defect. The atoms described are any hydroxyl's O, the nearest metal to any H on metal and, where electrons are trapped, the nearby metal or pair of metals whose spheres gain most s electrons in r²SCAN. Beside an H, those must also match the metals that hold the electrons in our DFT code. If that leaves no O or no metal, the most changed one is added, which is that within 4 Å whose 1s level the defect moves most, up or down. In, Ga and Zn count as bonded to O within 2.65, 2.35 and 2.5 Å, and to H within 2.45, 2.2 and 2.25, and H to O within 1.3.", "film's_making": "The film is modelled by 7 cubic, periodic and stoichiometric cells of 153 atoms, with no surface and no hydrogen of their own. A learned potential cooled each from a melt, at 30 K/ps from 1,900 to 700 K, at no pressure. Most compositions were cooled more slowly, but those like this one then tend to crystallise. 3 more of this film's cells were dropped for beginning to crystallise. r²SCAN relaxed the cells to zero pressure, though a cube keeps a shear stress of about 1 GPa, and aged them: it put a vacancy (neutral, and +2) or a proton at each O, or a hydride beside each metal atom, relaxed, undid that and relaxed again, and kept any form that was over 0.04 eV lower with no O–O or metal–metal bond. A wider search can still find lower ones. A sputtered or ALD film isn't made so, and its structure may differ.", "known_errors": "An initial-state shift can have the wrong sign beside a defect: in our first 450 or so defects, r²SCAN's hole added 0.4 to 1.0 eV at a hydroxyl, and took 0.3 to 1.0 eV from a metal with trapped electrons, 0.2 ± 0.1 from a hydride's metal and 0.1 ± 0.2 from an O beside a vacancy. Beside a charged defect that was alone, with no free carriers, the shifts would be roughly 0.2 eV higher for each positive charge and lower for each negative one, which can be 100% of them, and that isn't added. The few drawn atoms leave the zero of the shifts with a hole unsure by about 0.04 eV, or 8% of a shift of 0.5 eV. In five defects' cells, a cutoff of 600 eV or four k-points moved r²SCAN's shifts by at most 0.01 eV, or 2% of their mean size. Between gases, such shifts were within about 5% of those of PySCF with all electrons, though each metal had only two or three gases. No larger cell was tried, and no second code has repeated a film.", "lab_check": "Against hydroxyls' measured O 1s shifts in eight crystalline hydroxides and oxyhydroxides, r²SCAN's were 14% (0.16 eV) off on average, mostly too small, which passes our bar of 25%. LAK's and HSE06's were 12% off. In amorphous InGaZnO₄, ZnGa₂O₄ and ZnAl₂O₄, seven separations of O 1s from a metal's line, less the same in that metal's own oxide, were 92% (0.23 eV) off in r²SCAN, which misses that bar, though the sources themselves scatter by 0.1 to 0.3 eV. The shifts of metal–metal bonds in GaSe and InSe had the right sign and were 33% too small, but are too few for a test. No shift at a vacancy or a hydride was checked.", "series": "XPS shifts: oxygen vacancies in amorphous In–Zn oxide (In:Zn = 1:3)", "cell": {"name": "cell 4, site 120", "atoms_with_no_defect": "In18 Zn54 O81", "side_Å": 12.36, "film's_density_g/cm³": 6.03}, "charge": "+2", "metals_about_the_vacant_site_in_the_perfect_film": "In2Zn2", "atoms_within_4_Å_of_the_defect_or_described_below,_by_their_numbers_in_this_cell,_xyz_in_Å": "the vacant site: 0.00 0.00 0.00; In 6: -0.67 -0.43 -1.94; O 76: 1.33 -0.11 -1.88; Zn 30: 0.51 0.74 2.42; O 75: 0.07 2.30 1.26; Zn 71: -0.74 2.48 -0.52; In 0: 2.58 -0.53 -0.31; O 151: 2.29 0.50 1.48; O 136: -2.42 -1.27 0.88; O 94: -0.80 -2.54 -1.53; O 140: -0.80 1.72 -2.49; Zn 38: -1.11 -2.03 2.16; O 112: -2.72 -0.41 -1.62; Zn 65: -3.19 0.49 0.30; Zn 22: 1.42 1.81 -2.43; O 74: -0.08 -0.88 3.28; O 118: 2.26 -2.54 -0.02; Zn 56: 2.07 2.51 1.13; Zn 67: 0.52 -3.46 -0.41; O 114: 2.45 2.42 -0.76; O 86: -2.71 2.27 -0.55; In 3: -2.81 -2.44 -0.85; O 142: -0.42 -3.61 1.26", "about_this_form": ["The film doesn't go back once this defect is undone, so its changes include a lasting rearrangement."], "atoms": [{"line": "O 1s of atom 76", "is": "the most changed O within 4 Å", "neighbours_(and_how_many_O_each_metal_has)": "Zn at 2.00 Å (5 O), In at 2.03 Å (5 O), In at 2.05 Å (4 O)", "from_the_defect_Å": 2.31, "in_the_perfect_film": "Zn at 2.07 Å (4 O), In at 2.14 Å (6 O), In at 2.18 Å (6 O), In at 2.18 Å (6 O)", "moved_from_there_Å": 0.63, "initial-state_shift_in_r²SCAN_eV": 0.46, "of_which_the_change_from_the_perfect_film_eV": 0.44, "shift_with_the_hole_eV": {"r²SCAN": 0.4, "LAK": 0.44, "HSE06": 0.46}}, {"line": "Zn 2p of atom 71", "is": "the most changed metal within 4 Å", "neighbours": "O at 1.94, 1.97, 1.98 and 2.11 Å; nearest metal Zn at 2.80 Å", "from_the_defect_Å": 2.64, "in_the_perfect_film": "O at 1.88, 1.91 and 1.99 Å; nearest metal Zn at 2.81 Å", "moved_from_there_Å": 1.16, "initial-state_shift_in_r²SCAN_eV": 0.52, "of_which_the_change_from_the_perfect_film_eV": -0.68, "shift_with_the_hole_eV": {"r²SCAN": 0.36, "LAK": 0.38, "HSE06": 0.4}}], "other_atoms_within_4_Å": {"columns": "the atom (and its neighbours), its distance from the defect in Å, its initial-state shift in r²SCAN, and the change in that from the perfect film, in eV", "rows": ["In 6 (5 O, was 6 O) 2.10 0.38 0.43", "Zn 30 (4 O) 2.58 0.10 0.36", "O 75 (InZn3) 2.62 0.26 0.09", "In 0 (4 O, was 6 O) 2.65 0.34 0.48", "O 151 (In2Zn2) 2.77 0.30 0.25", "O 136 (InZn3) 2.87 -0.30 -0.10", "O 94 (In2Zn2) 3.07 0.56 0.26", "O 140 (In3Zn2, was In3Zn) 3.13 0.86 0.15", "Zn 38 (4 O) 3.16 -0.32 -0.29", "O 112 (In3Zn) 3.19 0.26 0.41", "Zn 65 (5 O) 3.24 -0.45 -0.23", "Zn 22 (5 O, was 4 O) 3.34 0.44 -0.15", "O 74 (Zn4) 3.39 0.01 0.31", "O 118 (InZn3) 3.40 0.47 0.12", "Zn 56 (4 O) 3.44 0.16 0.06", "Zn 67 (4 O) 3.52 -0.31 -0.27", "O 114 (Zn4, was InZn3) 3.52 0.14 -0.01", "O 86 (InZn3) 3.58 0.06 -0.38", "In 3 (5 O) 3.82 0.07 -0.03", "O 142 (Zn4) 3.85 -0.30 -0.14"]}, "initial-state_shifts_in_r²SCAN_of_the_cell's_80_O": {"mean_change_from_the_perfect_film_of_the_12_within_4_Å_eV": 0.12, "greatest_eV": {"here": 0.86, "at_the_same_sites_in_the_perfect_film": 0.7}, "number_over_+0.8_eV": {"here": 1, "at_the_same_sites_in_the_perfect_film": 0}}, "rough_addition_to_the_shifts_beside_the_defect_if_it_were_alone,_with_no_background_or_free_carriers,_as_a_point_charge_in_the_film's_calculated_static_permittivity_eV": 0.41, "mean_seconds_for_one_hole_on_16_vCPUs,_with_the_last_two_starting_from_r²SCAN's_orbitals": {"the start in PBEsol": 221, "r²SCAN": 354, "LAK": 641, "HSE06": 2255}, "run_times": ["r²SCAN ground state, with core levels and field gradients, in VASP, 2 runs (152 to 153 atoms): 417 to 427 s each on 16 vCPUs (AMD EPYC).", "single points with a core hole in r²SCAN, then LAK, then HSE06, in VASP, 2 runs (152 atoms): 2,290 to 4,655 s each on 16 vCPUs (AMD EPYC, Intel Xeon).", "LAK ground state, with core levels and field gradients, in VASP (152 atoms): 783 s on 16 vCPUs (AMD EPYC).", "HSE06 ground state, with core levels and field gradients, in VASP (152 atoms): 3,116 s on 16 vCPUs (AMD EPYC)."]}